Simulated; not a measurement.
{"material": "amorphous Si₇₁Al₁₆B₁₃ oxynitride with 33% N", "family": "silicate glasses and oxynitrides", "design": {"base": "Si", "second": "B", "second_percent": 13, "third": "Al", "third_percent": 16, "fourth": null, "fourth_percent": 0, "nitrogen": 33}, "nominal_atomic_percent": {"Al": 6.17, "B": 5.01, "N": 20.27, "O": 41.15, "Si": 27.39}, "method": "The learned potential PET-MAD-S 1.6 cooled 6 melts of about 99 atoms (starting temperature 4300 to 4400 K) at 120 K/ps, with its pressure corrected to DFT's, to 45% of their starting temperature, and then to 300 K in a few ps. r²SCAN+rVV10 then relaxed each glass's atoms and volume at 0 K. Springs kept the hot anions from pairing. So fast a quench leaves more disorder than a real glass has, and the composition may really crystallise or unmix. VASP then calculated the cells in r²SCAN+rVV10 at one k-point, without spin. A cell counts as relaxed if no force is over 0.15 eV/Å. A learned potential proposes how the ions follow a strain or a field, and directions in which it slides are pinned. That can leave one cell's modulus a fifth too high. The moduli are Voigt's averages, an upper bound. Neighbours are counted within 1.32 times the cation's usual distance to its three nearest anions, and their means are over the cations. The mean bond length averages each kind of bond's median. The formation energy is from the elements' crystals and molecules, whose runs had their own cutoff and k-meshes, with no correction. The electrons' responses are plain r²SCAN's. The spectrum is of independent electrons on a finer mesh, with the empty bands raised by HSE06's shift. Tauc's line is fitted where α is 30,000 to 200,000 per cm, and no gap is given where it ends well below the cells' lowest transitions. The index is at 633 nm, from ε∞ in a finite field, with that spectrum's dispersion.", "check_against_measurements": {"summary": "Against measurements on dense films and bulk glasses of oxides and oxynitrides, this method's mean error, and its root-mean-square error in a change, were: density 1% low and 5% (45 cases); Young's modulus 18% low and 21% (29 cases); index 1% high and 3% (34 cases); dielectric constant κ 3% low and 37% (76 cases); Tauc gap 13% low and 23% (31 cases, and 1 with no value). Over amorphous materials of all sorts, they were 1% high and 2% for 50 bond lengths, and 1% high and 13% for 53 coordination numbers. No formation energy or thermal conductivity was compared.", "properties": {"density": {"bar": "met", "least_change_taken_as_resolved": "12%"}, "Young's modulus": {"bar": "missed, with an error in a change of 21% (23% among films), against a bar of 11% and 64% for predicting no change", "least_change_taken_as_resolved": "26%"}, "refractive index": {"bar": "missed, with an error in a change of 4.1% among films, against a bar of 3.5% and 19% for predicting no change", "least_change_taken_as_resolved": "7%"}, "dielectric constant κ": {"bar": "missed, with an error in a change of 37% (45% among films), against a bar of 15% and 90% for predicting no change", "least_change_taken_as_resolved": "57%"}, "Tauc gap": {"bar": "missed, with an error in a change of 23%, against a bar of 9% and 39% for predicting no change", "least_change_taken_as_resolved": "26%"}, "mean bond length": {"bar": "missed, with an error in a change of 2.7% among films, against a bar of 2% and 22% for predicting no change", "least_change_taken_as_resolved": "4%"}, "mean coordination number": {"bar": "missed, with an error in a change of 13% (15% among films), against a bar of 10% and 69% for predicting no change", "least_change_taken_as_resolved": "17%"}}}, "caution": "Some of these results are doubtful; see the notes after them.", "density_g_per_cm3": {"mean": 2.583, "standard_error": 0.042, "cells": 6}, "youngs_modulus_gpa": {"mean": 122.105, "standard_error": 3.976, "cells": 6}, "refractive_index": {"mean": 1.69, "standard_error": 0.01, "cells": 4}, "static_dielectric_constant": {"mean": 5.915, "standard_error": 0.106, "cells": 4}, "tauc_gap_ev": {"mean": 5.243, "standard_error": 0.213, "cells": 4}, "mean_coordination": {"mean": 3.87, "standard_error": 0.007, "cells": 6}, "mean_bond_length_angstrom": {"mean": 1.666, "standard_error": 0.003, "cells": 6}, "formation_energy_ev_per_atom": {"mean": -2.232, "standard_error": 0.004, "cells": 6}, "reuss_lower_bound_on_youngs_modulus_gpa": 110.717, "neighbours": {"Al": {"N": {"number": 1.486, "median_distance_angstrom": 1.883}, "O": {"number": 2.622, "median_distance_angstrom": 1.77}}, "B": {"N": {"number": 1.767, "median_distance_angstrom": 1.449}, "O": {"number": 1.1, "median_distance_angstrom": 1.368}}, "N": {"Al": {"number": 0.455, "median_distance_angstrom": 1.883}, "B": {"number": 0.438, "median_distance_angstrom": 1.449}, "Si": {"number": 2.116, "median_distance_angstrom": 1.722}}, "O": {"Al": {"number": 0.396, "median_distance_angstrom": 1.77}, "B": {"number": 0.135, "median_distance_angstrom": 1.368}, "Si": {"number": 1.616, "median_distance_angstrom": 1.628}}, "Si": {"N": {"number": 1.571, "median_distance_angstrom": 1.722}, "O": {"number": 2.429, "median_distance_angstrom": 1.628}}}, "spectrum": {"note": "Near and below the gap it includes the defect states that so fast a quench leaves.", "photon_energy_ev": [4.2, 4.7, 5.2, 5.7, 6.2, 6.7, 7.2, 7.7, 8.2], "epsilon_2": [0.001, 0.002, 0.024, 0.072, 0.253, 0.313, 0.518, 0.893, 1.318]}, "notes_on_the_results": {"known_limit": "Over the 6 cells of amorphous Si₇₁Al₁₆B₁₃ oxynitride with 33% N, 4 of the 30 B atoms have only two neighbours. The learned potential's fast quench often leaves such atoms, so boron's coordination here, and the properties that depend on it, needn't be a real glass's.", "remarks": ["HSE06's highest filled and lowest empty levels at Γ, which may be a defect's, lie 4.89, 4.84, 4.30, 4.90 eV apart in the cells. It puts the six levels on each side of the gap 0.98 eV further apart, on average, than r²SCAN does.", "Tauc's line is fitted to the cells' mean r²SCAN spectrum of independent electrons, raised by that much, where α is 30,000 to 200,000 cm⁻¹. α first reaches 10,000 cm⁻¹ at 5.65 eV and 100,000 cm⁻¹ at 7.25 eV.", "The cells' own indices are 1.696, 1.667, 1.683, 1.712, and those cells' mean density is 2.635 g/cm³."]}, "run_times": ["melt and quench on the learned potential PET-MAD-S 1.6 (with VASP's single points, to correct its pressure), 6 runs (96 to 101 atoms): 3,994 to 7,881 s each on 4 vCPUs (AMD EPYC, Intel Xeon).", "r²SCAN+rVV10 relaxation in VASP, 6 runs (96 to 101 atoms): 252 to 563 s each on 16 vCPUs (AMD EPYC).", "r²SCAN response to a field in VASP, 4 runs (96 to 101 atoms): 534 to 1,201 s each on 16 vCPUs (AMD EPYC, Intel Xeon).", "r²SCAN+rVV10 force constants in VASP, 4 runs (96 to 101 atoms): 509 to 1,004 s each on 16 vCPUs (AMD EPYC).", "r²SCAN+rVV10 elastic constants in VASP, 6 runs (96 to 101 atoms): 717 to 1,686 s each on 16 vCPUs (AMD EPYC, Intel Xeon).", "HSE06 levels in VASP, 4 runs (96 to 101 atoms): 95 to 133 s each on 16 vCPUs (AMD EPYC, Intel Xeon).", "r²SCAN optical spectrum in VASP, 4 runs (96 to 101 atoms): 408 to 661 s each on 16 vCPUs (AMD EPYC)."]}